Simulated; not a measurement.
{"formula": "Na5SrNbP4", "space_group": "Cc", "property": "band gap", "method": {"name": "HSE06, without phonons or spin–orbit coupling, but for the values that name the coupling", "program": "dft", "known_error": "In our tests on 150 semiconductors to which it gave 1 to 4 eV, HSE06 missed the measured gap by 0.3 eV on average, and was up to about 1 eV too narrow in ionic ones."}, "notes": ["HSE06's band edges were sought on its k-mesh, at points where the ground state's bands lie at or near their edges, and where its own levels pointed to a narrower gap. So a place that symmetry doesn't fix is usually taken from those bands, and is only rough.", "Coordinates of k are in the reciprocal axes of the conventional cell."], "values": {"band_gap_eV": 1.91, "gap_type": "indirect", "valence_top_at": "near k = (0.33, 0.35, 0.42)", "conduction_bottom_at": "Γ", "least_direct_gap_eV": 2.1, "least_direct_gap_at": "Γ", "band_gap_with_spin_orbit_eV": 1.91}, "structure": {"cell": {"a": 9.303, "b": 16.09, "c": 7.354, "beta": 90.26}, "sites": [["Na", "4a", 0, 0.0328, 0], ["Na", "4a", 0.0121, 0.361, 0.3366], ["Na", "4a", 0.2282, 0.4312, 0.8163], ["Na", "4a", 0.288, 0.0708, 0.3445], ["Na", "4a", 0.3035, 0.2681, 0.5011], ["Sr", "4a", 0.2091, 0.2354, 0.0066], ["Nb", "4a", 0.0093, 0.1646, 0.6123], ["P", "4a", 0.004, 0.1686, 0.2873], ["P", "4a", 0.0045, 0.3071, 0.7177], ["P", "4a", 0.2187, 0.0962, 0.7229], ["P", "4a", 0.2937, 0.4031, 0.2088]], "relaxed_in": "r²SCAN", "starting_structure": "a calculated one from the Materials Project"}, "ground_state": {"method": "r²SCAN", "program": "dft", "energy_above_hull_meV_per_atom": 0, "band_gap_eV": 1.58, "magnetic_order": "none"}, "notes_on_the_results": {"notes": ["Spin–orbit coupling doesn't change the gap in r²SCAN on this structure, and so is taken not to change HSE06's."]}, "run_times": {"this_property": ["HSE06 single point with band energies (22 atoms, 3×3×3 k-mesh, bands at 7 k-points): 56 s on 32 vCPUs (Intel Xeon).", "r²SCAN+SOC single point with band energies (22 atoms, 3×3×3 k-mesh, with a search for the band edges over many further k-points): 5.3 min on 16 vCPUs (Intel Xeon).", "Together these used 1.9 vCPU-hours.", "Of these, the runs added for a study of the band edges with spin–orbit coupling (methods run: r²SCAN+SOC) used 84 vCPU-minutes.", "A calculation may also rest on runs that weren't added for it."]}}